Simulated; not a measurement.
{"fragment": "Pt(PF3)3", "formula": "PtP3F9", "face": "PtSi(011)", "about": "Part of a network of reactions for the thermal atomic layer deposition of PtSi on itself. The slab was cut from the crystal at rev-vdW-DF2's lattice (a = 5.657, b = 3.626, c = 5.967 Å), and is 8.2 Å thick, with its lowest 50% of atoms held and Si outermost. In rev-vdW-DF2 it had the lowest surface energy of 37 endings of 9 low-index faces that aren't polar, each in its smallest cell, at chemical potentials midway between those of the film's equilibria with its two neighbouring solids. In rev-vdW-DF2's tests of this slab with Cl, CO and an adatom, a finer k-mesh than the energies' moved an energy of adsorption by up to 0.02 eV (1.4%), and more held layers by 0.11 eV (9.7%), where the percentages are of those energies' mean size.", "method": "Plane-wave PAW DFT. rev-vdW-DF2 made the structures and vibrations, from starts that learned potentials proposed, and r²SCAN+rVV10, optB88-vdW and RPBE are single points on those structures. optB88-vdW is close kin to rev-vdW-DF2, so their agreement shows little, and RPBE has no dispersion, so it binds large fragments too weakly. A star marks what is adsorbed. Each fragment is alone in its cell on a clean face, where a film that grows is crowded and rough. Energies are electronic, with no zero-point energy unless they say so. The slab is Pt48Si48, with its lowest 48 atoms held, in a cell of 1.58 nm² by 25 Å, with a dipole correction. Its k-mesh is 2×2 shifted for structures and 2×2 shifted for energies, which are extrapolated from a Gaussian smearing of 0.2 eV. Each energy had a search for lower electronic states. rev-vdW-DF2's also tested for a magnet, and the other methods have spin only where it found one. Free molecules and solids were relaxed in rev-vdW-DF2 too, in cells and meshes of their own, and each method has one cutoff for them and the slab. Atoms count as bonded within 1.22 times the sum of their covalent radii plus 0.1 Å, and hollows of different stacking aren't told apart. Wavenumbers are with the slab held still, so by the reduced mass the stretch of a bond to one of its atoms is too low, by up to about half where that atom is much the lighter.", "search": "The learned potential PET-MAD relaxed 112 starts, which were made by docking it at random sites. It then tried 96 changes to the lowest. Another learned potential relaxed 144 more starts. DFT relaxed 4 of the proposed structures.", "known_errors": ["Against 9 binding energies of H, O and small molecules on Ru, Rh and Ir, derived from measurements, the mean absolute error was 0.33 eV (29% of the mean size) in rev-vdW-DF2, 0.49 (43%) in r²SCAN+rVV10, 0.33 (29%) in optB88-vdW and 0.29 (25%) in RPBE. In rev-vdW-DF2, all of them were too strong. RPBE's error is mostly that of NH₃ and two alkanes, which it binds too weakly or not at all. In rev-vdW-DF2, 7 differences between them of over 0.2 eV (0.61 on average) were 25% off, and 100% had the right sign. So rev-vdW-DF2 missed our pass mark (0.2 eV and 25%, with differences under 50% off and 85% right in sign). Trends between faces are barely tested. No measured case had a halogen, a precursor or a large ligand, or was on Mo or a compound.", "In all 26 whole reactions that were checked against tabulated enthalpies (of metal halides, carbonyls and RuO₄), all four methods put the way from the gaseous precursor to the film too far uphill, by a mean 1.6 to 1.9 eV a molecule (47% to 57% of the mean size). Their spread doesn't show this error, and how it's shared among the steps is unknown.", "A random 75 early fragments were searched again, about three times as hard and from another seed. In rev-vdW-DF2 that found a state over 0.1 eV lower (3% of a mean formation energy) in 6 of them, by at most 0.8 eV. The larger ones among them had had about 50 to 65 starts on PET-MAD, where later ones have 112."], "first_starts_that_became_something_else_on_PET-MAD": {"Pt(PF2)(PF3)2* + F*": 42, "Pt(PF)(PF3)2* + 2 F*": 5, "Pt(PF2)2(PF3)* + 2 F*": 5, "Pt(PF2)2F(PF3)* + F*": 3, "others": 7}, "formation_energy_eV": {"reaction": "Pt(solid) + 9 HF(g) + 3 PH3(g) → Pt(PF3)3* + 9 H2(g)", "rev-vdW-DF2": -6.73, "r²SCAN+rVV10": -7.64, "optB88-vdW": -7.26, "RPBE": -4.39, "range": "3.25 eV, 50% of their mean size (0.91 eV without RPBE)", "signs": "agree"}, "in_rev-vdW-DF2": {"bonded": "Pt to 1 Pt and 1 Si", "bonds_to_the_slab_Å": {"Pt1–Si(s)": [2.41], "Pt1–Pt(s)": [3.07]}, "own_bonds_Å": {"Pt1–P3": 2.25, "F2–P3": 1.57, "P3–F4": 1.58, "P3–F5": 1.58, "Pt1–P7": 2.27, "F6–P7": 1.58, "P7–F8": 1.57, "P7–F9": 1.58, "Pt1–P11": 2.25, "F10–P11": 1.58, "P11–F12": 1.58, "P11–F13": 1.58}, "bader_charge_e": -0.29, "bader_charges_e": {"Pt1": -0.55, "F2": -0.81, "P3": 2.49, "F4": -0.79, "F5": -0.8, "F6": -0.8, "P7": 2.47, "F8": -0.81, "F9": -0.79, "F10": -0.79, "P11": 2.48, "F12": -0.79, "F13": -0.81}, "work_function_eV": {"clean": 5.07, "with_it": 5.06}, "d_band_centre_of_the_bonded_atoms_when_clean_eV": -3.52, "largest_move_of_a_slab_atom_Å": 0.1, "wavenumbers_cm-1": "18 20 22 27 31 38 49 52 55 58 60 94 145 160 162 187 190 199 202 204 206 329 333 339 345 350 356 471 472 488 789 792 815 822 828 830 836 841 851", "poses_and_their_eV_above_it_on_the_structures_mesh": [["Pt to 1 Pt and 1 Si", 0.0], ["Pt to 1 Pt and 1 Si", 0.03], ["Pt to 1 Pt and 2 Si", 0.06]], "structure_Å": "Pt1 0.00 0.00 2.01; F2 2.53 2.19 2.30; P3 1.95 0.81 2.78; F4 1.97 1.10 4.33; F5 3.28 -0.04 2.71; F6 1.51 -2.83 2.86; P7 0.10 -2.13 2.78; F8 -0.73 -3.33 2.20; F9 -0.32 -2.32 4.29; F10 -2.75 -0.09 3.85; P11 -1.82 0.87 3.02; F12 -1.52 1.93 4.15; F13 -2.93 1.69 2.26; Pt(s) -0.34 -1.01 -0.87; Si(s) -0.14 1.30 -0.02"}, "run_times": ["a search for a fragment's poses with the learned potential PET-MAD (109 atoms): 884 s on 16 vCPUs (AMD EPYC).", "relaxations with a learned potential, and not DFT (109 atoms): 32 s on one shared H100.", "rev-vdW-DF2 relaxation of a slab, 5 runs (96 to 109 atoms): 43 to 638 s each on 16 vCPUs (AMD EPYC).", "rev-vdW-DF2 single point on a slab, with a search for lower electronic states, 3 runs (96 to 109 atoms): 25 to 295 s each on 16 vCPUs (AMD EPYC).", "r²SCAN+rVV10 single point on a slab, with a search for lower electronic states, 2 runs (96 to 109 atoms): 137 to 329 s each on 16 vCPUs (AMD EPYC, Intel Xeon).", "optB88-vdW single point on a slab, with a search for lower electronic states, 2 runs (96 to 109 atoms): 42 to 54 s each on 16 vCPUs (AMD EPYC).", "RPBE single point on a slab, with a search for lower electronic states, 2 runs (96 to 109 atoms): 25 to 26 s each on 16 vCPUs (AMD EPYC).", "rev-vdW-DF2 force constants of an adsorbate by finite differences in the DFT code, 3 runs (109 atoms): 428 to 1,308 s each on 16 vCPUs (AMD EPYC)."]}